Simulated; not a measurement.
{"formula": "Co5ZnGa4", "space_group": "P4/mmm", "property": "electric field gradients and quadrupole couplings", "method": {"name": "r²SCAN", "program": "dft", "known_error": "In our tests on 74 crystals, none a known magnet or with a U, 83 quadrupole couplings lay typically 10% from the measured ones, but small ones can be far off, and in four salts with nearly degenerate d orbitals Fe's Mössbauer splittings were mostly 1.6 to 3 times too large."}, "notes": ["The gradients are for atoms at rest. Vzz is the tensor's principal value of largest size. A coupling is the size of eQVzz/h, for the isotope's tabulated quadrupole moment Q (Stone, IAEA, INDC(NDS)-0833, 2021). A site's number counts its element's sites in the structure's order.", "The gradients are those of the magnetic state, whose order, uneven filling of the orbitals or slight distortion can give a site a gradient or an asymmetry that the structure's symmetry forbids. Where it makes a site's atoms differ, the largest is given. An NQR line leaves out the hyperfine field of that order, which would split it.", "The remaining notes are on the crystal's structure and ground state.", "r²SCAN puts the magnetic metals Cr, Fe and Co too low in energy beside many of their compounds, so one that has been made can seem unstable, most of all where that element is among its competing phases.", "r²SCAN can give a metal moments that are too large, or that the real one lacks, and can choose the wrong order."], "caution": "Some of these results are doubtful; see the notes after them.", "structure": {"cell": {"a": 2.882, "c": 14.089}, "sites": [["Co", "1a", 0, 0, 0], ["Co", "2g", 0, 0, 0.1991], ["Co", "2g", 0, 0, 0.3973], ["Zn", "1d", 0.5, 0.5, 0.5], ["Ga", "2h", 0.5, 0.5, 0.1003], ["Ga", "2h", 0.5, 0.5, 0.3019]], "relaxed_in": "r²SCAN", "starting_structure": "a calculated one from the Alexandria database"}, "values": {"sites": {"Co1": {"Vzz_1e21_V_per_m2": 2.37, "asymmetry": 0.45, "isotope": "59Co", "quadrupole_coupling_size_MHz": 24.1, "highest_NQR_line_MHz": 5.05}, "Co2": {"Vzz_1e21_V_per_m2": 2.49, "asymmetry": 0.41, "isotope": "59Co", "quadrupole_coupling_size_MHz": 25.3, "highest_NQR_line_MHz": 5.33}, "Co3": {"Vzz_1e21_V_per_m2": -0.65, "asymmetry": 0.56, "isotope": "59Co", "quadrupole_coupling_size_MHz": 6.62, "highest_NQR_line_MHz": 1.37}, "Zn": {"Vzz_1e21_V_per_m2": 0.93, "asymmetry": 0.96, "isotope": "67Zn", "quadrupole_coupling_size_MHz": 2.74, "highest_NQR_line_MHz": 0.729}, "Ga1": {"Vzz_1e21_V_per_m2": -0.82, "asymmetry": 0.04, "Vzz_axis": "at right angles to c", "isotope": "69Ga", "quadrupole_coupling_size_MHz": 3.39, "highest_NQR_line_MHz": 1.7}, "Ga2": {"Vzz_1e21_V_per_m2": 0.69, "asymmetry": 0.99, "isotope": "69Ga", "quadrupole_coupling_size_MHz": 2.84, "highest_NQR_line_MHz": 1.63}}}, "ground_state": {"method": "r²SCAN", "program": "dft", "energy_above_hull_meV_per_atom": 19, "magnetic_order": "antiferromagnetic"}, "notes_on_the_results": {"notes": ["By Löwdin's projections, Ga1's p orbital along the axis of Vzz holds 0.83 electrons, and the two across it 0.81 each on average; Ga2's p orbital along the axis of Vzz holds 0.82 electrons, and the two across it 0.88 each on average. These counts move charge from anions to cations, so they compare only between sites with like neighbours, and to about 0.03 electron. In our tests an imbalance of under 0.2 electron followed the gradient poorly.", "At Co1, Co2, Co3 and Zn, a coarser mesh of k-points may change the gradient by up to a quarter, or by 0.04 × 10²¹ V/m² where it is small.", "Where the asymmetry is near 1, Vzz's sign and axis say little.", "The remaining notes are on the crystal's structure and ground state.", "In its magnetic order, a distortion strains the crystal by up to 2.2%, which is averaged out in the structure that is given."]}, "run_times": {"this_property": ["r²SCAN single point with electric field gradients, 2 runs (20 atoms, spin-polarised): 1.7 min (459 k-points) and 2.6 min (880 k-points) on 16 vCPUs (AMD EPYC).", "r²SCAN single point (20 atoms, 392 k-points, spin-polarised): 2.9 min on 16 vCPUs (AMD EPYC).", "Together these used 1.9 vCPU-hours."]}}